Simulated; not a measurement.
{"formula": "CaTi(BO3)2", "space_group": "R-3", "property": "phonon spectrum", "method": {"name": "harmonic phonons by finite displacements in r²SCAN", "program": "The DFT code for the forces and phonopy 4.13 for the interpolation, with our own scripts for the force constants and sums", "known_error": "In our tests of r²SCAN on insulators without moments, the highest optical frequency at Γ, without any longitudinal shift, was typically 1.3% from the measured one (91 crystals) and the entropy at 298 K 1.2% (62), with nine in ten within about 6 and 4%, but one soft polar mode was 30% too low."}, "notes": ["The force constants are from frozen waves at 8 distinct wavevectors, on a superlattice that is at least 15 Å across.", "The LO–TO splitting is from Born charges and ε∞ found by perturbation theory with r²SCAN.", "The optical frequencies at Γ are without the shift of the longitudinal modes.", "The sums over the modes are given whether or not the crystal survives to each temperature, and leave out anharmonicity and thermal expansion.", "An instability between the calculated wavevectors could be missed, as could a weak one to a uniform strain.", "The Debye temperature is that of a Debye spectrum with the same mean frequency, and can lie far from the usual one, which rests on the sound waves.", "The dispersion's lines are in the reciprocal axes of the conventional cell, and run from Γ up to the wave that doubles the primitive cell. A point with * is interpolated, which is least sure for the lowest branches, and can make a real mode imaginary. At ζ = 0 the longitudinal modes have their shift for that direction.", "Wavevectors q are in the reciprocal axes of the conventional cell.", "The remaining notes are on the crystal's structure and ground state.", "In a wide-gap oxide of Ti, V, Nb, Ta, Mo or W, the gap in r²SCAN is typically 0 to 15% below the measured edge of absorption, by our tests."], "structure": {"cell": {"a": 4.816, "c": 15.602}, "sites": [["Ca", "3a", 0, 0, 0], ["Ti", "3b", 0, 0, 0.5], ["B", "6c", 0, 0, 0.2385], ["O", "18f", 0.0273, 0.4082, 0.9071]], "relaxed_in": "r²SCAN", "starting_structure": "a calculated one, made by putting other elements into a structure from the Materials Project or the Crystallography Open Database and relaxing it with the learned potential PET-OMat"}, "values": {"has_imaginary_modes": false, "highest_frequency_cm-1": 1398, "optical_frequencies_at_gamma_cm-1": [178, 178, 197, 213, 213, 274, 274, 287, 306, 324, 324, 394, 394, 417, 448, 621, 621, 633, 633, 705, 735, 964, 983, 1207, 1207, 1227, 1227], "highest_longitudinal_frequency_at_gamma_cm-1": 1398, "frequencies_at_zone_boundary_cm-1": {"q = (0, 1/2, 1)": [90, 133, 156, 167, 191, 222, 229, 235, 274, 280, 300, 312, 342, 368, 374, 381, 438, 450, 598, 610, 632, 666, 717, 721, 967, 969, 1223, 1230, 1239, 1373], "q = (0, 0, 3/2)": [95, 95, 138, 138, 163, 216, 216, 247, 269, 282, 282, 296, 352, 352, 370, 370, 455, 486, 625, 625, 631, 631, 749, 772, 974, 985, 1214, 1214, 1220, 1220], "q = (1/2, 0, 1/2)": [106, 141, 178, 189, 191, 215, 240, 253, 257, 270, 301, 308, 349, 358, 366, 370, 432, 442, 606, 607, 645, 660, 714, 720, 965, 969, 1225, 1230, 1252, 1376]}, "dispersion_cm-1": {"(ζ, 0, 0)": {"ζ = 0": [0, 0, 0, 178, 185, 197, 213, 213, 274, 276, 287, 306, 324, 394, 394, 417, 448, 508, 621, 633, 633, 655, 705, 735, 964, 983, 1207, 1227, 1227, 1398], "ζ = 3/4": [95, 107, 144, 168, 186, 207, 231, 233, 252, 287, 305, 311, 345, 367, 373, 405, 426, 458, 613, 619, 633, 655, 726, 742, 966, 973, 1219, 1225, 1239, 1323], "ζ = 3/2": [90, 133, 156, 167, 191, 222, 229, 235, 274, 280, 300, 312, 342, 368, 374, 381, 438, 450, 598, 610, 632, 666, 717, 721, 967, 969, 1223, 1230, 1239, 1373]}, "(ζ, ζ, 0)": {"ζ = 0": [0, 0, 0, 178, 185, 197, 213, 213, 274, 276, 287, 306, 324, 394, 394, 417, 448, 508, 621, 633, 633, 655, 705, 735, 964, 983, 1207, 1227, 1227, 1398], "ζ = 1/3*": [125, 150, 165, 182, 206, 207, 250, 257, 274, 278, 292, 298, 335, 366, 372, 397, 402, 436, 603, 623, 630, 662, 716, 717, 965, 965, 1226, 1235, 1246, 1376], "ζ = 1/2": [90, 133, 156, 167, 191, 222, 229, 235, 274, 280, 300, 312, 342, 368, 374, 381, 438, 450, 598, 610, 632, 666, 717, 721, 967, 969, 1223, 1230, 1239, 1373]}, "(0, 0, ζ)": {"ζ = 0": [0, 0, 0, 178, 178, 213, 213, 244, 274, 274, 287, 324, 324, 331, 394, 394, 448, 495, 621, 621, 633, 633, 735, 781, 977, 983, 1207, 1207, 1227, 1227], "ζ = 3/4*": [53, 53, 106, 161, 161, 215, 215, 249, 280, 281, 281, 314, 330, 330, 388, 388, 451, 489, 624, 624, 632, 632, 740, 778, 975, 983, 1208, 1208, 1226, 1226], "ζ = 3/2": [95, 95, 138, 138, 163, 216, 216, 247, 269, 282, 282, 296, 352, 352, 370, 370, 455, 486, 625, 625, 631, 631, 749, 772, 974, 985, 1214, 1214, 1220, 1220]}}, "density_of_states": {"bin_width_cm-1": 100, "percent_of_modes": [2, 15, 19, 17, 7, 0, 13, 7, 0, 7, 0, 0, 10, 3]}, "mean_frequency_cm-1": 529, "mean_frequency_by_element_cm-1": {"Ca": 198, "Ti": 311, "B": 887, "O": 502}, "debye_temperature_of_the_mean_frequency_K": 1015, "widest_gap_cm-1": 221, "branch_groups": [{"branches": 18, "range_cm-1": [0, 508], "kinetic_energy_percent": {"O": 60, "Ca": 17, "Ti": 16}}, {"branches": 4, "range_cm-1": [598, 667], "kinetic_energy_percent": {"O": 88}}, {"branches": 2, "range_cm-1": [705, 781], "kinetic_energy_percent": {"B": 69, "O": 30}}, {"branches": 2, "range_cm-1": [964, 985], "kinetic_energy_percent": {"O": 99}}, {"branches": 4, "range_cm-1": [1206, 1398], "kinetic_energy_percent": {"B": 73, "O": 26}}], "zero_point_energy_meV_per_atom": 98.4, "vibrational_free_energy_meV_per_atom": {"50 K": 98, "100 K": 98, "200 K": 92, "298 K": 80, "600 K": 14, "1000 K": -125}, "vibrational_entropy_J_per_K_mol_atoms": {"50 K": 0.5, "100 K": 2.7, "200 K": 8.7, "298 K": 14.3, "600 K": 27.3, "1000 K": 38.7}, "isochoric_heat_capacity_J_per_K_mol_atoms": {"50 K": 1.5, "100 K": 5.6, "200 K": 11.9, "298 K": 15.7, "600 K": 21.1, "1000 K": 23.3}, "isochoric_specific_heat_at_298_K_J_per_g_K": 0.764, "mean_on_site_force_constant_N_per_m": {"Ca": 110, "Ti": 351, "B": 603, "O": 327}, "rms_displacement_along_one_axis_at_298_K_Å": {"Ca": 0.086, "Ti": 0.067, "B": 0.073, "O": 0.083}, "rms_displacement_along_one_axis_at_0_K_Å": {"Ca": 0.049, "Ti": 0.039, "B": 0.052, "O": 0.056}, "rms_displacement_by_axis_at_298_K_Å": {"Ca": {"c": 0.081, "perpendicular to c": 0.088}, "Ti": {"c": 0.074, "perpendicular to c": 0.063}, "B": {"c": 0.08, "perpendicular to c": 0.069}, "O": {"c": 0.095, "perpendicular to c": 0.076}}}, "ground_state": {"method": "r²SCAN", "program": "dft", "energy_above_hull_meV_per_atom": 7, "magnetic_order": "none"}, "notes_on_the_results": {"notes": ["The zone's boundary is listed only where a wave doubles the cell. The softest mode there has 43% of its kinetic energy on Ca, 33% on O and 20% on Ti, and moves the atoms mostly perpendicular to c. Ca moves furthest."]}, "run_times": {"this_property": ["r²SCAN single point, 51 runs: from 6 s (10 atoms, 128 k-points) to 24 s (20 atoms, 64 k-points) on 4 vCPUs (AMD EPYC), summing to 15 min.", "r²SCAN single point, 60 runs (40 atoms, 32 k-points): 11 to 18 s each on 16 vCPUs (AMD EPYC), summing to 15 min.", "r²SCAN DFPT permittivity and Born charges with their ground state (10 atoms, 98 k-points, further k-points of its own for the field's response): 6 s on 16 vCPUs (AMD EPYC).", "phonopy, phonon spectrum and thermal properties from given force constants (10 atoms): 8 s on 4 vCPUs (Intel Xeon).", "phonopy, phonon density of states from given force constants (10 atoms): 5 s on 4 vCPUs (Intel Xeon).", "phonopy, phonon dispersion from given force constants (10 atoms): 2 s on 4 vCPUs (Intel Xeon).", "Together these used 5.0 vCPU-hours."]}}